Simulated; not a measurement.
{"formula": "KSeO3F", "space_group": "P-3m1", "property": "effective masses", "method": {"name": "r²SCAN without spin–orbit coupling or phonons, as the bare bands' conductivity masses, averaged over each edge's carriers at 300 K", "program": "The DFT code and BoltzTraP2 26.3.1", "known_error": "We have no test on bands as narrow as its holes', whose masses depend strongly on the functional, and whose real carriers often hop as small polarons, while in our tests the electrons' masses of 12 semiconductors were 8% off HSE06's."}, "notes": ["A carrier's mass is the harmonic mean over directions.", "The distance to the next band is the least at one k-point, among the states within 0.1 eV of the edge.", "Values are capped at 50 mₑ. A heavier mass is only rough, and the interpolation's noise can make it far too light.", "The remaining notes are on the crystal's structure and ground state.", "The gap in r²SCAN is typically 20 to 30% too narrow, by our tests."], "caution": "The crystal's structure or ground state is in some doubt; see the notes after the results.", "values": {"electron_mass_mₑ": 0.8, "electron_masses_by_direction_mₑ": {"in the ab plane": 0.72, "along c": 1.0}, "electron_density_of_states_mass_mₑ": 0.79, "effective_density_of_conduction_states_at_300_K_per_cm3": 1.7e+19, "conduction_bottom_at": "Γ", "distance_to_the_next_conduction_band_eV": 0.74, "hole_mass_mₑ": 5.1, "hole_masses_by_direction_mₑ": {"in the ab plane": 3.4, "along c": "over 50"}, "hole_density_of_states_mass_mₑ": 8.0, "effective_density_of_valence_states_at_300_K_per_cm3": 5.6e+20, "valence_top_at": "Γ", "distance_to_the_next_valence_band_eV": 0.0}, "structure": {"cell": {"a": 6.037, "c": 7.876}, "sites": [["K", "1a", 0, 0, 0], ["K", "1b", 0, 0, 0.5], ["Se", "2d", "1/3", "2/3", 0.2148], ["O", "6i", 0.1826, 0.8174, 0.2567], ["F", "2d", "1/3", "2/3", 0.991]], "relaxed_in": "r²SCAN", "starting_structure": "a calculated one, made by putting other elements into a structure from the Materials Project or the Crystallography Open Database and relaxing it with the learned potential PET-OMat"}, "ground_state": {"method": "r²SCAN", "program": "dft", "energy_above_hull_meV_per_atom": 22, "magnetic_order": "none"}, "notes_on_the_results": {"notes": ["Holes, whose edge lies at Γ: 3.40 mₑ in the ab plane and 190 along c, with a harmonic mean of 5.05. Their density-of-states mass, with all bands and valleys, is 7.97 mₑ. At the edge's own wavevector, the next band lies 0.02 eV lower. Among the states within 0.1 eV of the edge, that vertical distance falls to zero.", "The remaining notes are on the crystal's structure and ground state.", "The crystal lies 22 meV per atom above another structure of this formula, one built by analogy with a form of KSO₃F, in space group Pnma."]}, "run_times": {"this_property": ["r²SCAN single point with band energies, 2 runs (12 atoms, 36 k-points): 9 s (bands at 38 k-points) and 11 s (bands at 56 k-points) on 4 vCPUs (AMD EPYC).", "r²SCAN single point with band energies, 3 runs (12 atoms, 36 k-points): from 4 s (bands at 82 k-points) to 10 s (bands at 320 k-points) on 16 vCPUs, summing to 21 s.", "BoltzTraP2, band interpolation and Boltzmann transport (12 atoms, 3 bands, 152 irreducible k-points): 5 s on 4 vCPUs (Intel Xeon).", "Together these used 7.3 vCPU-minutes."]}}